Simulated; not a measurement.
{"formula": "La2PdGa7", "space_group": "P-4m2", "property": "electric field gradients and quadrupole couplings", "method": {"name": "r²SCAN", "program": "our DFT code", "known_error": "In our tests on 74 crystals, 83 quadrupole couplings of various elements lay typically 10% from the measured ones, and within 25% four times in five, though small ones can be far off."}, "notes": ["The gradients are for atoms at rest. Vzz is the tensor's principal value of largest size. A coupling is the size of eQVzz/h, for the isotope's tabulated quadrupole moment Q (Stone, IAEA, INDC(NDS)-0833, 2021). A site's number counts its element's sites in the structure's order.", "The gradient at Pd is what is left of large parts that cancel. In our repeats of gradients over 0.3 × 10²¹ V/m² that passed our other checks, our DFT code's and VASP's sizes differed by over a quarter at 3 of 36 sites of Pd and 12 of 55 of Pt."], "caution": "Some of these results are doubtful; see the notes after them.", "values": {"sites": {"La": {"Vzz_1e21_V_per_m2": -4.1, "asymmetry": 0.33, "isotope": "139La", "quadrupole_coupling_size_MHz": 20.4, "highest_NQR_line_MHz": 4.33}, "Pd": {"Vzz_1e21_V_per_m2": -3.82, "asymmetry": 0.0, "isotope": "105Pd", "quadrupole_coupling_size_MHz": 60.9, "highest_NQR_line_MHz": 18.3}, "Ga1": {"Vzz_1e21_V_per_m2": -4.53, "asymmetry": 0.0, "Vzz_axis": "along c", "isotope": "69Ga", "quadrupole_coupling_size_MHz": 18.7, "highest_NQR_line_MHz": 9.37}, "Ga2": {"Vzz_1e21_V_per_m2": -6.08, "asymmetry": 0.0, "Vzz_axis": "along c", "isotope": "69Ga", "quadrupole_coupling_size_MHz": 25.1, "highest_NQR_line_MHz": 12.6}, "Ga3": {"Vzz_1e21_V_per_m2": -6.4, "asymmetry": 0.0, "Vzz_axis": "along c", "isotope": "69Ga", "quadrupole_coupling_size_MHz": 26.5, "highest_NQR_line_MHz": 13.2}, "Ga4": {"Vzz_1e21_V_per_m2": 0.78, "asymmetry": 0.54, "Vzz_axis": "at right angles to c", "isotope": "69Ga", "quadrupole_coupling_size_MHz": 3.24, "highest_NQR_line_MHz": 1.7}, "Ga5": {"Vzz_1e21_V_per_m2": -4.14, "asymmetry": 0.19, "Vzz_axis": "at right angles to c", "isotope": "69Ga", "quadrupole_coupling_size_MHz": 17.1, "highest_NQR_line_MHz": 8.61}}}, "structure": {"cell": {"a": 4.358, "c": 10.5}, "sites": [["La", "2g", 0, 0.5, 0.2483], ["Pd", "1a", 0, 0, 0], ["Ga", "1b", 0.5, 0.5, 0], ["Ga", "1c", 0.5, 0.5, 0.5], ["Ga", "1d", 0, 0, 0.5], ["Ga", "2g", 0, 0.5, 0.6352], ["Ga", "2g", 0, 0.5, 0.8735]], "relaxed_in": "r²SCAN", "starting_structure": "a calculated one from the Alexandria database"}, "ground_state": {"method": "r²SCAN", "program": "our DFT code", "energy_above_hull_meV_per_atom": 24, "magnetic_order": "none"}, "notes_on_the_results": {"notes": ["At Ga4, a coarser mesh of k-points changes the gradient by 6%.", "By Löwdin's projections, Ga1's p orbital along the axis of Vzz holds 0.79 electrons, and the two across it 0.71 each on average; Ga2's p orbital along the axis of Vzz holds 0.78 electrons, and the two across it 0.63 each on average; Ga3's p orbital along the axis of Vzz holds 0.77 electrons, and the two across it 0.63 each on average. These counts move charge from anions to cations, so they compare only between sites with like neighbours, and to about 0.03 electron. In our tests an imbalance of under 0.2 electron followed the gradient poorly.", "At La and Pd, a coarser mesh of k-points may change the gradient by up to a quarter, or by 0.04 × 10²¹ V/m² where it is small.", "The remaining notes are on the crystal's structure and ground state.", "The crystal lies 24 meV per atom above another structure of this formula, one built by analogy with a form of Ce₂PdGa₇, in space group P4mm."]}, "run_times": {"this_property": ["Our DFT code, r²SCAN single point with electric field gradients, 2 runs (10 atoms): 16 s (968 k-points) and 47 s (1,960 k-points) on 16 vCPUs.", "Our DFT code, r²SCAN single point (10 atoms, 432 k-points): 36 s on 4 vCPUs (AMD EPYC).", "Together these used 19 vCPU-minutes."]}}